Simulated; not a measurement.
{"formula": "Ag2MnGeTe4", "space_group": "Pmn2_1", "property": "orbital make-up of the electronic states", "method": {"name": "r²SCAN+rVV10, with Löwdin's projections of the states", "program": "our DFT code", "known_error": "In our tests on 61 crystals, our DFT code and VASP agreed within 0.05 eV on a centre and 1 point on a share nine times in ten, but another choice of orbitals often changes a share by 10 to 60% of itself, and typically moves a centre by 0.1 eV, or by 0.3 for an early metal's d and 0.7 for a metal's p."}, "notes": ["Our DFT code projects the states on free atoms' orbitals, made orthogonal by Löwdin's method, and our own script averages over energy, so counts and shares are approximate.", "A shell's centre is the mean energy of the middle 80% of its filled states, over all its element's atoms, and its marks are the means around their 10% and 90% points. Its count includes its share of the bonds, so a formally empty shell has one too.", "Energies are from the valence-band top, and states are counted down to −12 eV, or −17 for Ge 4s, Ge 4p, Te 5s and Te 5p. A shell may have gaps between its marks, so its centre is a mean and needn't be a level. Weight in a distant band can pull a mark far out, and the centre too.", "The shares of the highest filled and the lowest empty state are means over any states that are degenerate with them. Those within 0.3 eV can differ, since a flatter band nearby can outweigh that state.", "The rest of the states lies in shells that aren't named, such as most elements' outer s, or in no orbital, as between the atoms. Most metals' empty p shells aren't projected on, so their neighbours' counts and shares take in part of that weight.", "These states are calculated without spin–orbit coupling, which would split Te 5p.", "The remaining notes are on the crystal's structure and ground state.", "Without a U, the gap in r²SCAN+rVV10 of a compound with moments on an open d shell can be several times too narrow.", "r²SCAN+rVV10 can choose the wrong magnetic order, or give one to a crystal that really has none."], "caution": "The crystal's structure or ground state is in some doubt; see the notes after the results.", "structure": {"cell": {"a": 8.718, "b": 7.702, "c": 7.315}, "sites": [["Ag", "4b", 0.2451, 0.1793, 0], ["Mn", "2a", 0, 0.3468, 0.4777], ["Ge", "2a", 0, 0.6669, 0.984], ["Te", "2a", 0, 0.3556, 0.8507], ["Te", "2a", 0, 0.6714, 0.3403], ["Te", "4b", 0.243, 0.8368, 0.874]], "relaxed_in": "r²SCAN+rVV10", "starting_structure": "a calculated one from the Alexandria database"}, "values": {"filled_shells": {"Ag 4d": {"electrons_per_atom": 9.9, "centre_eV": -4.06, "lower_mark_eV": -4.8, "upper_mark_eV": -2.4}, "Mn 3d": {"electrons_per_atom": 5.4, "centre_eV": -3.47, "lower_mark_eV": -4.4, "upper_mark_eV": -1.7}, "Ge 4s": {"electrons_per_atom": 1.4, "centre_eV": -9.69, "lower_mark_eV": -12.7, "upper_mark_eV": -6.6}, "Ge 4p": {"electrons_per_atom": 2.4, "centre_eV": null, "lower_mark_eV": null, "upper_mark_eV": -2.1}, "Te 5s": {"electrons_per_atom": 1.8, "centre_eV": -11.38, "lower_mark_eV": -12.6, "upper_mark_eV": -7.3}, "Te 5p": {"electrons_per_atom": 4.6, "centre_eV": -2.8, "lower_mark_eV": -5.1, "upper_mark_eV": -0.7}}, "shares_within_0.3_eV_of_the_valence_band_top_percent": {"Te 5p": 74, "Ag 4d": 13, "Mn 3d": 7, "Ge 4p": 1, "the rest": 3}, "shares_within_0.3_eV_of_the_conduction_band_bottom_percent": {"Te 5p": 49, "Ge 4s": 19, "Mn 3d": 16, "Ag 4d": 3, "Te 5s": 2, "Ge 4p": 2, "the rest": 8}, "shares_of_the_highest_filled_state_percent": {"Te 5p": 73, "Ag 4d": 13, "Mn 3d": 11, "the rest": 2}, "shares_of_the_lowest_empty_state_percent": {"Te 5p": 51, "Ge 4s": 22, "Mn 3d": 10, "Ag 4d": 3, "Te 5s": 3, "Ge 4p": 1, "the rest": 9}}, "ground_state": {"method": "r²SCAN+rVV10", "program": "our DFT code", "energy_above_hull_meV_per_atom": 31, "magnetic_order": "antiferromagnetic"}, "notes_on_the_results": {"notes": ["Part of Ge 4p lies far down, among the s bands, which pull its lower mark down to −11.4 eV, and can pull its centre too, which comes out at −4.99 eV, so neither is given as a value.", "The remaining notes are on the crystal's structure and ground state.", "The ground state's band edges weren't searched for again with spin–orbit coupling, so its gap with that may be too wide."]}, "run_times": {"this_property": ["Our DFT code, r²SCAN+rVV10 single point with density of states (32 atoms, 36 k-points, 200-point k-mesh for the density of states, spin-polarised): 9.7 min on 16 vCPUs (AMD EPYC)."]}}